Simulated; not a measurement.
{"formula": "Sc2Fe2B2C", "space_group": "C2/m", "property": "altermagnetism and spin splitting", "method": {"name": "r²SCAN", "program": "dft", "known_error": "Its classing of a given order agreed with a second analysis for all 137 antiferromagnets in our tests, so it is as sure as the calculated order and structure."}, "notes": ["The remaining notes are on the crystal's structure and ground state.", "r²SCAN puts the magnetic metals Cr, Fe and Co too low in energy beside many of their compounds, so one that has been made can seem unstable, most of all where that element is among its competing phases."], "caution": "The crystal's structure or ground state is in some doubt; see the notes after the results.", "values": {"is_altermagnet": false, "largest_spin_moment_within_a_sphere_μB": 0.26}, "structure": {"cell": {"a": 9.807, "b": 3.408, "c": 6.045, "beta": 127.53}, "sites": [["Sc", "4i", 0.4358, 0, 0.6856], ["Fe", "4i", 0.2095, 0, 0.1034], ["B", "4i", 0.1708, 0, 0.7309], ["C", "2a", 0, 0, 0]], "relaxed_in": "r²SCAN", "starting_structure": "a calculated one from the Alexandria database"}, "ground_state": {"method": "r²SCAN", "program": "dft", "energy_above_hull_meV_per_atom": 134, "magnetic_order": "antiferromagnetic", "kind_of_order_is_decided_in_this_method": false}, "notes_on_the_results": {"notes": ["In the calculated order, spins are parallel out to 3.41 Å, and opposed in all of the Fe–Fe pairs at 3.49 Å and in none at 4.68 Å. The real crystal's pattern can be another.", "It isn't an altermagnet, since a translation takes one spin's atoms to the other's, which makes the two spins' bands the same at every k-point. None of the orders that were searched is one.", "The remaining notes are on the crystal's structure and ground state.", "The magnetic order is undecided, since the lowest states are too close to rank with confidence. DFT often gives a metal weak moments that the real one lacks, so this one's may not be real."]}}